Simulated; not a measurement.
{"material": "ZnO with Li on 16.7% of the cation sites and B on 16.7% of the cation sites, stress-free", "wanted": "its permittivity, stiffness and piezoelectric constants", "series": ["ZnO with n Li on cation sites and n B on cation sites, in a cell of 48 formula units, stress-free: the number n changes", "ZnO with 8 Li on cation sites and 8 X on cation sites, in a cell of 48 formula units, stress-free: the element X changes"], "method": "Plane-wave PAW DFT in our DFT code, at 0 K, in a neutral periodic cell of 48 formula units, Zn32Li8B8O48, with a smooth cutoff centred at 570 eV (510 in HSE06). Structures were searched with the learned potential PET-MAD, and relaxed on the forces of r²SCAN+rVV10. The cations are in one fixed quasi-random arrangement. The cell's a and c are relaxed, and it keeps its hexagonal shape. Values in r²SCAN, PBEsol, LDA and HSE06 are each relaxed again in that functional, on its own lattice. Gaps are between the last filled and the first empty level on four k-points that include Γ, after a search for lower electronic states. Optical permittivities and Born charges are by perturbation theory, on k-points that our DFT code refines. The ions' harmonic response, the stiffness and the Berry phases are by finite differences on a shifted 2×2×2 k-mesh, and in HSE06 on those four points.", "definitions": "Permittivities are relative and at fixed strain, stiffnesses are at fixed field, and piezoelectric constants are the proper ones. All are those of one domain, with no part from moving walls, hopping defects or a change of phase. Axis 3 is c, from a cation to the anion that it bonds along c, and the tensors are averaged about it. d33f = e33/C33 and e31f = e31 − e33·C13/C33 are a clamped film's, kt² = e33²/(e33² + ε₀·ε33·C33), and the sound speed is the longitudinal one at open circuit. The effective polar frequency is that at which one vibration with all the Born charges' strength would give the ions' part of the permittivity. The shifts are means along axis 3, for a field or a strain along it, and linearity is tested only there. Coordinations are Hoppe's effective ones.", "known_errors": ["Mean errors of r²SCAN+rVV10 against measurements at room temperature, with marks that were set beforehand: undoped wurtzites' stiffness, 5% on 15 values (mark 10%); undoped wurtzites' piezoelectric constants, 17% on 6 values (mark 20%); undoped wurtzites' static permittivity, 8% on 5 values (mark 15%); d33 in wurtzite alloys other than AlScN, 57% on 4 values (mark 30%), which misses; their gain in d33, 37% on 6 changes with doping (mark 50%); wurtzites' optical permittivity, 12% on 11 values (mark 10%) and 37% on 5 changes with doping (mark 50%), which misses.", "For ZnO and its alloys alone, the sizes were off by these amounts: static permittivity +12 to +18% (2 values); constants e +9 to +43% (3 values); constants d +71 to +122% (2 values); stiffness −19 to +14% (5 values); optical permittivity +13 to +20% (7 values).", "Most alloys' measured values are films' or resonators', and laboratories differ by up to about half, so that error may not all be the method's. Strained films, GaN's piezoelectric constants and hosts other than AlN, GaN and ZnO weren't checked against measurements.", "Against denser k-meshes, in three alloys, the semilocal permittivities, stiffnesses and e33 moved by 0.2% at most, and the shears' e by under 2%.", "In 8 polar cells VASP, along our DFT code's patterns of shifts, differed on average by 12.6% in the ions' part of ε33, 1.2% in e33 and 0.3% in C33.", "In 12 nitride alloys, the standard deviation between two or three quasi-random arrangements was 0 to 8% in e33, 1 to 12% in d33f and 0 to 5% in ε33."], "phases": {"wurtzite": {"static_permittivity_33": {"r²SCAN+rVV10": 9.79, "r²SCAN": 9.87, "PBEsol": 10.6, "LDA": 10.36, "HSE06": 9.69}, "static_permittivity_11": {"r²SCAN+rVV10": 9.16, "r²SCAN": 9.22, "PBEsol": 10.01, "LDA": 9.17, "HSE06": 8.84}, "optical_permittivity_33": {"r²SCAN+rVV10": 3.74, "r²SCAN": 3.7, "PBEsol": 4.14, "LDA": 4.09, "HSE06": 3.37}, "optical_permittivity_11": {"r²SCAN+rVV10": 3.64, "r²SCAN": 3.6, "PBEsol": 4.02, "LDA": 3.98, "HSE06": 3.3}, "e33_C_per_m2": {"r²SCAN+rVV10": 1.35, "r²SCAN": 1.22, "PBEsol": 1.2, "LDA": 1.2, "HSE06": 1.05}, "e31_C_per_m2": {"r²SCAN+rVV10": -0.48, "r²SCAN": -0.44, "PBEsol": -0.42, "LDA": -0.52, "HSE06": -0.4}, "e15_C_per_m2": {"r²SCAN+rVV10": -0.38, "r²SCAN": -0.35, "PBEsol": -0.31, "LDA": -0.39, "HSE06": -0.3}, "d33_pm_per_V": {"r²SCAN+rVV10": 16.0, "r²SCAN": 14.1, "PBEsol": 13.7, "LDA": 14.1, "HSE06": 11.9}, "d31_pm_per_V": {"r²SCAN+rVV10": -6.9, "r²SCAN": -6.2, "PBEsol": -5.9, "LDA": -6.3, "HSE06": -5.2}, "d15_pm_per_V": {"r²SCAN+rVV10": -10.2, "r²SCAN": -9.2, "PBEsol": -9.0, "LDA": -9.9, "HSE06": -7.4}, "d33f_pm_per_V": {"r²SCAN+rVV10": 8.92, "r²SCAN": 8.15, "PBEsol": 8.12, "LDA": 7.57, "HSE06": 7.16}, "e31f_C_per_m2": {"r²SCAN+rVV10": -1.17, "r²SCAN": -1.04, "PBEsol": -0.98, "LDA": -1.15, "HSE06": -0.88}, "thickness_coupling_kt2_percent": {"r²SCAN+rVV10": 12.2, "r²SCAN": 10.2, "PBEsol": 9.4, "LDA": 9.0, "HSE06": 8.0}, "C33_GPa": {"r²SCAN+rVV10": 151, "r²SCAN": 150, "PBEsol": 148, "LDA": 159, "HSE06": 146}, "C11_GPa": {"r²SCAN+rVV10": 163, "r²SCAN": 160, "PBEsol": 153, "LDA": 175, "HSE06": 158}, "C12_GPa": {"r²SCAN+rVV10": 85, "r²SCAN": 80, "PBEsol": 77, "LDA": 94, "HSE06": 74}, "C13_GPa": {"r²SCAN+rVV10": 77, "r²SCAN": 73, "PBEsol": 69, "LDA": 83, "HSE06": 67}, "C44_GPa": {"r²SCAN+rVV10": 37, "r²SCAN": 38, "PBEsol": 35, "LDA": 39, "HSE06": 40}, "sound_speed_along_c_km_per_s": {"r²SCAN+rVV10": 5.93, "r²SCAN": 5.89, "PBEsol": 5.8, "LDA": 5.87, "HSE06": 5.78}, "gap_eV": {"r²SCAN+rVV10": 1.73, "r²SCAN": 1.76, "PBEsol": 1.26, "LDA": 1.35, "HSE06": 3.0}, "lattice_constants_A": {"r²SCAN+rVV10": [3.132, 5.0], "r²SCAN": [3.144, 5.025], "PBEsol": [3.137, 5.03], "LDA": [3.093, 4.942], "HSE06": [3.161, 5.041]}, "what_explains_them_in_r²SCAN+rVV10": {"c_over_a": 1.597, "mean_u": 0.3771, "least_and_most_buckling_of_a_column_A": [0.12, 1.15], "volume_per_cation_site_A3": 21.23, "density_g_per_cm3": 4.891, "by_element": {"Zn": {"coordination": 3.8, "bond_A": 1.955, "bader_charge_e": 1.3, "born_charge_11_33_e": [2.03, 2.12], "shift_against_O_pm_per_MV_per_cm": 0.43, "shift_against_O_pm_per_percent_of_strain": 1.49}, "Li": {"coordination": 3.5, "bond_A": 1.911, "bader_charge_e": 0.89, "born_charge_11_33_e": [1.04, 1.05], "shift_against_O_pm_per_MV_per_cm": 0.41, "shift_against_O_pm_per_percent_of_strain": 0.97}, "B": {"coordination": 3.1, "bond_A": 1.407, "bader_charge_e": 2.42, "born_charge_11_33_e": [2.27, 2.44], "shift_against_O_pm_per_MV_per_cm": 0.11, "shift_against_O_pm_per_percent_of_strain": 0.09}, "O": {"coordination": 2.5, "bond_A": 1.658, "bader_charge_e": -1.42, "born_charge_11_33_e": [-1.9, -2.0]}}, "largest_shear_stress_that_the_held_shape_leaves_GPa": 1.0, "effective_polar_frequency_11_33_per_cm": [408, 407], "ions'_part_of_the_permittivity_33": {"linear": 6.06, "between fields of ±1 MV/cm": 6.06}, "with_the_ions_clamped": {"e33_C_per_m2": -0.51, "C33_GPa": 342}, "ions'_part_of_e33_C_per_m2": {"linear": 1.86, "between strains of ±0.5%": 1.86}}}}, "changes": {"from": "ZnO, stress-free", "the wurtzite phase's static permittivity along c": {"r²SCAN+rVV10": 0.27, "r²SCAN": 0.22, "PBEsol": -0.26, "LDA": 0.25, "HSE06": 0.65, "methods_agree_on_the_sign": "no"}, "the wurtzite phase's e33, in C/m²": {"r²SCAN+rVV10": 0.02, "r²SCAN": -0.04, "PBEsol": -0.05, "LDA": -0.12, "HSE06": -0.11, "methods_agree_on_the_sign": "no"}, "the wurtzite phase's d33 with its plane clamped, in pm/V": {"r²SCAN+rVV10": 2.97, "r²SCAN": 2.44, "PBEsol": 2.37, "LDA": 2.06, "HSE06": 1.86, "methods_agree_on_the_sign": "yes"}, "the wurtzite phase's thickness coupling kt², in %": {"r²SCAN+rVV10": 3.6, "r²SCAN": 2.4, "PBEsol": 2.5, "LDA": 1.5, "HSE06": 0.9, "methods_agree_on_the_sign": "yes"}, "the wurtzite phase's C33, in GPa": {"r²SCAN+rVV10": -72, "r²SCAN": -71, "PBEsol": -69, "LDA": -80, "HSE06": -73, "methods_agree_on_the_sign": "yes"}}, "r²SCAN+rVV10_structure_of_the_wurtzite_phase": {"cell_A": [[9.395, 0.0, 0.0], [0.0, 10.848, 0.0], [0.0, 0.0, 10.0]], "fractional_positions": {"Zn": "0.9983 0.9821 0.0042; 0.1785 0.2579 0.9983; 0.0187 0.1665 0.2495; 0.9951 0.9966 0.5010; 0.1828 0.2367 0.5181; 0.0045 0.1590 0.7602; 0.1743 0.4235 0.7376; 0.0044 0.6574 0.2205; 0.1708 0.9038 0.2450; 0.0258 0.5096 0.4854; 0.9962 0.6722 0.7516; 0.1774 0.9123 0.7413; 0.3349 0.1689 0.2365; 0.4902 0.4310 0.2516; 0.4891 0.2339 0.5162; 0.3208 0.5170 0.0010; 0.4871 0.7570 0.9972; 0.4875 0.9185 0.2380; 0.4669 0.7558 0.4898; 0.4882 0.9221 0.7500; 0.8368 0.2571 0.0115; 0.6617 0.1764 0.2403; 0.6554 0.0040 0.5000; 0.8333 0.2428 0.5127; 0.6467 0.1762 0.7711; 0.8330 0.4198 0.7436; 0.6698 0.5002 0.0084; 0.8150 0.9098 0.2355; 0.6562 0.4927 0.4986; 0.8223 0.7532 0.4969; 0.6483 0.6688 0.7481; 0.8200 0.9164 0.7692", "Li": "0.1810 0.4251 0.2602; 0.3609 0.0271 0.9947; 0.3332 0.9974 0.5020; 0.3435 0.1739 0.7635; 0.4993 0.4214 0.7523; 0.3206 0.6697 0.7199; 0.6586 0.9936 0.0001; 0.8127 0.7369 0.9979", "B": "0.9945 0.5012 0.9517; 0.1886 0.7629 0.9980; 0.1188 0.7679 0.5007; 0.4967 0.2748 0.0080; 0.3703 0.6523 0.2576; 0.3354 0.4622 0.5153; 0.8838 0.3989 0.2832; 0.7120 0.6354 0.2663", "O": "0.9954 0.9954 0.2008; 0.1704 0.2684 0.1903; 0.0066 0.1678 0.4458; 0.2087 0.4231 0.4551; 0.9960 0.9915 0.6954; 0.1693 0.2524 0.7098; 0.0032 0.1624 0.9593; 0.1281 0.4404 0.9432; 0.9837 0.4801 0.2370; 0.1498 0.7500 0.1331; 0.0255 0.6870 0.4318; 0.1550 0.8790 0.4421; 0.0013 0.5044 0.6769; 0.1490 0.7480 0.6350; 0.9823 0.6254 0.9432; 0.1474 0.8678 0.9311; 0.3186 0.0017 0.1744; 0.5011 0.2731 0.1651; 0.3343 0.1586 0.4278; 0.4644 0.4298 0.4489; 0.3259 0.0132 0.6894; 0.4943 0.2641 0.6966; 0.3743 0.2065 0.9618; 0.4900 0.4097 0.9668; 0.3325 0.5387 0.1946; 0.4541 0.7367 0.1915; 0.3358 0.6619 0.3890; 0.4955 0.9181 0.4305; 0.3369 0.5020 0.6462; 0.4867 0.7516 0.6767; 0.2850 0.6836 0.9337; 0.4950 0.9198 0.9410; 0.6577 0.0092 0.1852; 0.8426 0.2923 0.2141; 0.6644 0.1780 0.4336; 0.8445 0.4131 0.4200; 0.6649 0.0113 0.6948; 0.8326 0.2475 0.7059; 0.6381 0.2194 0.9663; 0.8679 0.4305 0.9499; 0.6666 0.5275 0.2073; 0.8034 0.7179 0.2028; 0.6820 0.6514 0.4024; 0.8261 0.9175 0.4327; 0.6665 0.4998 0.6855; 0.8260 0.7491 0.6870; 0.6440 0.6590 0.9391; 0.8251 0.9047 0.9589"}}, "run_times": ["one phase's search with PET-MAD, and its r²SCAN+rVV10 relaxations in our DFT code, 2 runs (96 atoms): 335 to 389 s each on 8 vCPUs (AMD EPYC, Intel Xeon).", "r²SCAN+rVV10 relaxations and responses to fields and strains, for 1 phase, in our DFT code (96 atoms): 3,926 s on 16 vCPUs (Intel Xeon).", "the phases relaxed again in r²SCAN, in our DFT code, with steps from PET-MAD (96 atoms): 88 s on 8 vCPUs (Intel Xeon).", "r²SCAN relaxations and responses to fields and strains, for 1 phase, in our DFT code (96 atoms): 2,009 s on 16 vCPUs (Intel Xeon).", "the phases relaxed again in PBEsol, in our DFT code, with steps from PET-MAD (96 atoms): 112 s on 8 vCPUs (Intel Xeon).", "PBEsol relaxations and responses to fields and strains, for 1 phase, in our DFT code (96 atoms): 1,849 s on 16 vCPUs (Intel Xeon).", "the phases relaxed again in LDA, in our DFT code, with steps from PET-MAD (96 atoms): 146 s on 8 vCPUs (Intel Xeon).", "LDA relaxations and responses to fields and strains, for 1 phase, in our DFT code (96 atoms): 1,378 s on 16 vCPUs (AMD EPYC).", "HSE06 relaxations and responses to fields and strains, for 1 phase, in our DFT code (96 atoms): 7,338 s on 16 vCPUs (AMD EPYC)."]}